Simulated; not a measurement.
{"formula": "Y6CN2S3", "space_group": "C2/m", "property": "electric field gradients and quadrupole couplings", "method": {"name": "r²SCAN", "program": "dft", "known_error": "In our tests on 74 crystals, 83 quadrupole couplings of various elements lay typically 10% from the measured ones, and within 25% four times in five, though small ones can be far off."}, "notes": ["The gradients are for atoms at rest. Vzz is the tensor's principal value of largest size. A coupling is the size of eQVzz/h, for the isotope's tabulated quadrupole moment Q (Stone, IAEA, INDC(NDS)-0833, 2021). A site's number counts its element's sites in the structure's order.", "At Y1, Y2, C, S1 and S2, a coarser mesh of k-points may change the gradient by up to a quarter, or by 0.04 × 10²¹ V/m² where it is small."], "caution": "Some of these results are doubtful; see the notes after them.", "values": {"sites": {"Y1": {"Vzz_1e21_V_per_m2": -3.29, "asymmetry": 0.13}, "Y2": {"Vzz_1e21_V_per_m2": -3.38, "asymmetry": 0.13}, "C": {"Vzz_1e21_V_per_m2": 0.25, "asymmetry": 0.0}, "N": {"Vzz_1e21_V_per_m2": 0.22, "asymmetry": 0.04, "Vzz_axis": "at 57° to its shortest bond (to Y)", "isotope": "14N", "quadrupole_coupling_size_MHz": 0.11, "highest_NQR_line_MHz": 0.083}, "S1": {"Vzz_1e21_V_per_m2": 1.56, "asymmetry": 0.27, "isotope": "33S", "quadrupole_coupling_size_MHz": 2.62, "highest_NQR_line_MHz": 1.32}, "S2": {"Vzz_1e21_V_per_m2": 1.52, "asymmetry": 0.11, "isotope": "33S", "quadrupole_coupling_size_MHz": 2.56, "highest_NQR_line_MHz": 1.28}}}, "structure": {"cell": {"a": 6.329, "b": 10.959, "c": 6.613, "beta": 108.63}, "sites": [["Y", "4i", 0.2636, 0, 0.7893], ["Y", "8j", 0.2373, 0.1669, 0.2112], ["C", "2a", 0, 0, 0], ["N", "4g", 0, 0.3334, 0], ["S", "2d", 0, 0.5, 0.5], ["S", "4h", 0, 0.1663, 0.5]], "relaxed_in": "r²SCAN", "starting_structure": "a calculated one from the Alexandria database"}, "ground_state": {"method": "r²SCAN", "program": "dft", "energy_above_hull_meV_per_atom": 10, "magnetic_order": "none"}, "notes_on_the_results": {"notes": ["At N, a coarser mesh of k-points changes the gradient by 8%.", "By Löwdin's projections, N's p orbital along the axis of Vzz holds 1.42 electrons, and the two across it 1.42 each on average. These counts move charge from anions to cations, so they compare only between sites with like neighbours, and to about 0.03 electron. In our tests an imbalance of under 0.2 electron followed the gradient poorly."]}, "run_times": {"this_property": ["r²SCAN single point with electric field gradients, 2 runs (12 atoms): 10 s (448 k-points) and 19 s (864 k-points) on 16 vCPUs (AMD EPYC).", "r²SCAN single point (12 atoms, 448 k-points): 16 s on 16 vCPUs (AMD EPYC).", "Together these used 12 vCPU-minutes."]}}